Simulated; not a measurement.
{"material": "amorphous Al₅₇Sr₄₃ oxide", "family": "amorphous high-κ oxides", "design": {"base": "Al", "second": "Sr", "second_percent": 43, "third": null, "third_percent": 0, "fourth": null, "fourth_percent": 0, "nitrogen": 0}, "nominal_atomic_percent": {"Al": 24.95, "O": 56.24, "Sr": 18.82}, "method": "One cell of this glass, which learned potentials quenched from the melt and DFT then relaxed. One cell's values scatter about the glass's. Springs kept the hot anions from pairing. So fast a quench leaves more disorder than a real glass has, and the composition may really crystallise or unmix. VASP then calculated the cells in r²SCAN+rVV10 at one k-point, without spin. A learned potential proposes how the ions follow a strain or a field, and directions in which it slides are pinned. That can leave one cell's modulus a fifth too high. The moduli are Voigt's averages, an upper bound. Neighbours are counted within 1.32 times the cation's usual distance to its three nearest anions, and their means are over the cations. The mean bond length averages each kind of bond's median. The formation energy is from the elements' crystals and molecules, with no correction. The electrons' responses are plain r²SCAN's. The spectrum is of independent electrons on a finer mesh, with the empty bands raised by HSE06's shift. Tauc's line is fitted where α is 30,000 to 200,000 per cm, and no gap is given where it ends well below the cells' lowest transitions. The index is at 633 nm, from ε∞ in a finite field, with that spectrum's dispersion.", "check_against_measurements": {"summary": "Against measurements on dense films and bulk glasses of oxides and oxynitrides, this method's mean error, and its root-mean-square error in a change, were: density 1% low and 5% (45 cases); Young's modulus 18% low and 21% (29 cases); index 1% high and 3% (34 cases); dielectric constant κ 3% low and 37% (76 cases); Tauc gap 13% low and 23% (31 cases, and 1 with no value). Over amorphous materials of all sorts, they were 1% high and 2% for 50 bond lengths, and 1% high and 13% for 53 coordination numbers. No formation energy or thermal conductivity was compared.", "properties": {"density": {"bar": "met", "least_change_taken_as_resolved": "12%"}, "Young's modulus": {"bar": "missed, with an error in a change of 21% (23% among films), against a bar of 11% and 64% for predicting no change", "least_change_taken_as_resolved": "26%"}, "refractive index": {"bar": "missed, with an error in a change of 4.1% among films, against a bar of 3.5% and 19% for predicting no change", "least_change_taken_as_resolved": "7%"}, "dielectric constant κ": {"bar": "missed, with an error in a change of 37% (45% among films), against a bar of 15% and 90% for predicting no change", "least_change_taken_as_resolved": "57%"}, "Tauc gap": {"bar": "missed, with an error in a change of 23%, against a bar of 9% and 39% for predicting no change", "least_change_taken_as_resolved": "26%"}, "mean bond length": {"bar": "missed, with an error in a change of 2.7% among films, against a bar of 2% and 22% for predicting no change", "least_change_taken_as_resolved": "4%"}, "mean coordination number": {"bar": "missed, with an error in a change of 13% (15% among films), against a bar of 10% and 69% for predicting no change", "least_change_taken_as_resolved": "17%"}}}, "atoms_in_the_cell": {"Al": 24, "O": 54, "Sr": 18}, "density_g_per_cm3": 3.667, "mean_coordination": 5.024, "mean_bond_length_angstrom": 2.194, "formation_energy_ev_per_atom": -3.205, "static_dielectric_constant": 10.222, "refractive_index": 1.698, "tauc_gap_ev": 4.672, "electronic_dielectric_constant": 2.825, "hse06_gap_between_levels_at_gamma_ev": 4.608, "failures": ["It gave no elastic constants. They came out unstable, which this method's noise can cause."], "structure_from_the_learned_potential": {"cubic_cell_side_angstrom": 11.211, "positions_angstrom": {"Al": [[10.544, 5.943, 3.166], [7.747, 7.383, 2.677], [10.483, 0.24, 8.048], [1.94, 5.154, 2.106], [1.007, 8.097, 1.712], [6.201, 2.548, 4.784], [0.389, 9.087, 9.664], [5.469, 5.443, 1.519], [3.171, 5.946, 10.959], [2.743, 2.892, 0.723], [3.844, 4.208, 5.932], [9.173, 8.772, 7.85], [3.912, 3.305, 2.86], [8.037, 1.283, 2.619], [7.547, 10.988, 8.366], [8.81, 5.698, 8.688], [5.488, 9.706, 9.111], [0.317, 1.76, 10.324], [0.029, 6.862, 7.469], [5.139, 1.906, 7.894], [1.18, 5.384, 5.212], [3.277, 10.285, 3.165], [2.935, 10.74, 8.441], [7.857, 4.253, 2.929]], "O": [[8.491, 5.333, 10.351], [4.275, 3.471, 7.444], [2.045, 3.979, 5.917], [11.15, 0.58, 0.32], [1.42, 10.417, 9.237], [10.171, 8.023, 6.588], [0.268, 1.636, 8.543], [6.695, 4.241, 1.641], [5.967, 2.519, 9.348], [4.34, 2.569, 1.322], [5.808, 11.176, 8.017], [10.116, 9.848, 8.958], [4.142, 10.872, 1.765], [7.987, 8.491, 1.372], [4.412, 5.83, 6.026], [1.93, 9.287, 2.606], [1.348, 6.739, 6.322], [4.02, 10.362, 9.819], [5.392, 8.018, 8.824], [10.954, 11.096, 6.383], [3.003, 9.698, 7.024], [3.424, 1.11, 7.761], [7.716, 8.207, 4.208], [2.607, 0.1, 4.433], [2.285, 4.506, 0.305], [9.319, 0.174, 2.994], [8.793, 2.879, 2.447], [0.354, 8.818, 0.2], [10.938, 7.604, 2.807], [7.329, 3.903, 4.589], [0.7, 7.586, 8.9], [2.118, 1.907, 10.678], [10.662, 5.266, 4.811], [7.088, 10.085, 9.879], [6.087, 6.841, 2.364], [3.993, 5.019, 2.412], [1.948, 5.875, 3.735], [8.064, 9.873, 7.102], [2.154, 3.15, 2.471], [6.685, 1.179, 3.791], [4.501, 3.144, 4.515], [0.123, 4.944, 1.969], [6.223, 1.947, 6.416], [7.716, 4.935, 7.575], [4.931, 5.926, 11.145], [2.14, 6.809, 1.042], [8.828, 0.974, 8.358], [4.482, 9.324, 4.033], [10.653, 3.166, 10.846], [7.44, 0.802, 1.046], [2.998, 5.678, 9.265], [8.709, 5.846, 2.969], [10.461, 5.401, 8.087], [8.54, 7.426, 8.682]], "Sr": [[2.168, 10.676, 0.353], [3.325, 7.395, 7.697], [1.238, 9.227, 5.37], [11.002, 5.523, 10.818], [4.196, 6.979, 3.957], [9.16, 9.996, 4.898], [8.318, 6.286, 5.603], [11.016, 2.312, 2.081], [5.344, 0.904, 11.143], [4.785, 10.867, 5.799], [6.28, 9.98, 2.541], [2.12, 3.55, 8.599], [8.075, 3.039, 10.992], [5.542, 5.039, 8.726], [7.051, 7.492, 10.617], [1.61, 1.467, 6.013], [8.509, 2.88, 6.869], [9.283, 10.327, 0.55]]}}, "structure_relaxed_by_dft": {"cubic_cell_side_angstrom": 11.184, "positions_angstrom": {"Al": [[10.517, 5.92, 3.155], [7.757, 7.363, 2.675], [10.48, 0.228, 8.074], [1.941, 5.119, 2.102], [1.002, 8.079, 1.711], [6.222, 2.512, 4.79], [0.376, 9.077, 9.631], [5.454, 5.438, 1.526], [3.152, 5.955, 10.928], [2.749, 2.882, 0.707], [3.85, 4.186, 5.903], [9.119, 8.751, 7.819], [3.925, 3.273, 2.853], [8.056, 1.268, 2.619], [7.51, 10.962, 8.395], [8.791, 5.675, 8.674], [5.438, 9.662, 9.097], [0.314, 1.796, 10.275], [0.03, 6.856, 7.438], [5.121, 1.898, 7.886], [1.18, 5.369, 5.195], [3.276, 10.265, 3.15], [2.889, 10.726, 8.404], [7.848, 4.234, 2.925]], "O": [[8.467, 5.335, 10.344], [4.28, 3.468, 7.424], [2.049, 3.961, 5.883], [11.1, 0.604, 0.282], [1.335, 10.458, 9.163], [10.133, 8.014, 6.564], [0.249, 1.683, 8.49], [6.666, 4.226, 1.657], [5.963, 2.512, 9.339], [4.343, 2.543, 1.31], [5.765, 11.158, 8.05], [10.054, 9.8, 8.95], [4.127, 10.815, 1.726], [8.02, 8.455, 1.36], [4.392, 5.82, 5.974], [1.924, 9.261, 2.613], [1.347, 6.731, 6.293], [3.947, 10.293, 9.786], [5.377, 7.975, 8.792], [10.896, 11.072, 6.384], [2.972, 9.682, 6.991], [3.401, 1.118, 7.741], [7.713, 8.198, 4.198], [2.607, 0.108, 4.41], [2.299, 4.5, 0.306], [9.403, 0.235, 2.996], [8.778, 2.872, 2.402], [0.369, 8.813, 0.194], [10.896, 7.581, 2.785], [7.351, 3.861, 4.588], [0.706, 7.59, 8.861], [2.116, 1.909, 10.626], [10.631, 5.259, 4.806], [7.031, 10.034, 9.889], [6.085, 6.849, 2.347], [3.989, 4.996, 2.424], [1.932, 5.869, 3.715], [8.008, 9.871, 7.099], [2.163, 3.135, 2.458], [6.731, 1.131, 3.815], [4.525, 3.109, 4.508], [0.125, 4.913, 1.967], [6.226, 1.916, 6.421], [7.701, 4.888, 7.577], [4.91, 5.93, 11.129], [2.129, 6.8, 1.04], [8.814, 0.951, 8.432], [4.486, 9.319, 4.019], [10.642, 3.207, 10.797], [7.433, 0.753, 1.07], [2.973, 5.682, 9.235], [8.689, 5.823, 2.967], [10.44, 5.399, 8.069], [8.485, 7.394, 8.632]], "Sr": [[2.137, 10.668, 0.346], [3.334, 7.374, 7.649], [1.214, 9.201, 5.327], [10.977, 5.546, 10.803], [4.154, 6.988, 3.921], [9.102, 10.015, 4.892], [8.289, 6.266, 5.607], [11.005, 2.275, 2.094], [5.346, 0.885, 11.109], [4.787, 10.831, 5.792], [6.265, 9.922, 2.498], [2.096, 3.571, 8.55], [8.085, 3.035, 10.974], [5.532, 5.024, 8.728], [7.027, 7.466, 10.608], [1.591, 1.454, 5.987], [8.501, 2.83, 6.917], [9.259, 10.303, 0.515]]}}, "run_times": ["melt and quench on the learned potential PET-MAD-S 1.6 (with VASP's single points, to correct its pressure), 6 runs (96 to 103 atoms): 6,381 to 8,165 s each on 4 vCPUs (AMD EPYC).", "r²SCAN+rVV10 relaxation in VASP, 6 runs (96 to 103 atoms): 229 to 1,007 s each on 16 vCPUs (AMD EPYC, Intel Xeon).", "r²SCAN response to a field in VASP, 4 runs (96 to 103 atoms): 702 to 1,500 s each on 16 vCPUs (AMD EPYC, Intel Xeon).", "r²SCAN+rVV10 force constants in VASP, 4 runs (96 to 103 atoms): 421 to 642 s each on 16 vCPUs (AMD EPYC, Intel Xeon).", "r²SCAN+rVV10 elastic constants in VASP, 5 runs (96 to 103 atoms): 750 to 1,150 s each on 16 vCPUs (AMD EPYC, Intel Xeon).", "HSE06 levels in VASP, 4 runs (96 to 103 atoms): 157 to 298 s each on 16 vCPUs (AMD EPYC, Intel Xeon).", "r²SCAN optical spectrum in VASP, 4 runs (96 to 103 atoms): 396 to 681 s each on 16 vCPUs (AMD EPYC, Intel Xeon).", "r²SCAN+rVV10 elastic constants in VASP, with no result: 767 s on 16 vCPUs (AMD EPYC)."]}